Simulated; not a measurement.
{"series": "H that leaves one passivated site, to end in a nearby bond (at H126, a dangling bond on Si, backed by three Si) in a stack of Al₂O₃ on Si(001), by the charge", "what_changes": "the charge", "about": "These values are gathered from the members' own records, and the series may have further members that aren't given here. A pair of members is compared in the methods that have both. The methods disagree on it if two put it in opposite orders, each by more than any stated margin, and it's otherwise too close to tell if one is within that margin. Signs are counted likewise. A percentage is null where the mean size is within the margin. Agreement between methods doesn't show that they're right.", "quantities": [{"quantity": "the reverse barrier, in eV", "methods_and_checks": [{"for": ["no added charge"], "about": "Plane-wave PAW DFT, with waves that fade out about a cutoff of 510 eV and end at 561, the one k-point (¼, ¼, ¼) and 0.01 eV of Gaussian smearing. A learned potential proposed each route, and r²SCAN and HSE06 each relaxed its ends and its elastic band, unless a member's note says otherwise. The other hybrids are single points on HSE06's path, and the other functionals on r²SCAN's. Each member has its own lowest route, so the partner atoms can differ, as well as what the series changes. A route has a start and an end. Each is this route's own local minimum, with the reactants or the products side by side, and their lowest form can lie well under it. Against 10 measured activation energies of H₂'s reaction with dangling bonds and of the H's loss, with zero-point terms, HSE06 was 0.35 eV off on average (16% of their size). That missed our marks, but beat predicting no change between like cases. The others' mean misses were: HISS 0.36 eV (17%), r²SCAN 0.39 eV (18%). At the Si and Ge of a channel, its barriers counted from H₂ in the gas were on average 0.33 eV too low (21%), and its energies to free an H atom 0.48 eV too high (18%). Some of the measured barriers count from H₂ dissolved in the oxide, which could move that first error by 0.1 eV (6%) either way. Those are all in Si, SiGe, SiC or SiO₂, and no other material's, passivant's or step's energy was checked. On Al₂O₃ on Si(001): The disorder of so small a cell leaves a built-in field of about 0.7 V/nm in the film, in HSE06, which shifts its levels with depth."}, {"for": ["+1"], "about": "Plane-wave PAW DFT, with waves that fade out about a cutoff of 510 eV and end at 561, the one k-point (¼, ¼, ¼) and 0.01 eV of Gaussian smearing. A learned potential proposed each route, and r²SCAN and HSE06 each relaxed its ends and its elastic band, unless a member's note says otherwise. The other hybrids are single points on HSE06's path, and the other functionals on r²SCAN's. Each member has its own lowest route, so the partner atoms can differ, as well as what the series changes. A route has a start and an end. Each is this route's own local minimum, with the reactants or the products side by side, and their lowest form can lie well under it. Against 10 measured activation energies of H₂'s reaction with dangling bonds and of the H's loss, with zero-point terms, HSE06 was 0.35 eV off on average (16% of their size). That missed our marks, but beat predicting no change between like cases. The others' mean misses were: HISS 0.36 eV (17%), r²SCAN 0.39 eV (18%). At the Si and Ge of a channel, its barriers counted from H₂ in the gas were on average 0.33 eV too low (21%), and its energies to free an H atom 0.48 eV too high (18%). Some of the measured barriers count from H₂ dissolved in the oxide, which could move that first error by 0.1 eV (6%) either way. Those are all in Si, SiGe, SiC or SiO₂, and no other material's, passivant's or step's energy was checked. For Al₂O₃ on Si(001), the HSE06 barrier for holes from Si into amorphous Al₂O₃, as a mean over its interfaces, is 0.44 eV (14%) under the median of 4 laboratories' measurements, which span 0.8 eV. For Al₂O₃ on Si(001), the HSE06 barrier for electrons from the valence edge of Si into amorphous Al₂O₃, as a mean over its interfaces, is 0.74 eV (22%) under the median of 2 laboratories' measurements. On Al₂O₃ on Si(001): The disorder of so small a cell leaves a built-in field of about 0.7 V/nm in the film, in HSE06, which shifts its levels with depth."}], "members": [{"member": "no added charge", "note": "It breaks Si7–Si15 and Si8–H256. It forms Si7–H256 and Si15–H256.", "HSE06": 0.74, "HISS": 0.86, "r²SCAN": 0.69, "RPBE": 0.58}, {"member": "+1", "note": "It breaks Si7–Si15 and Si8–H256. It forms Si7–H256 and Si15–H256.", "HSE06": 0.7, "HISS": 0.85, "r²SCAN": 0.65}], "agreement": {"margin": 0.05, "all methods": {"on_each_member's_sign": {"agree": 2, "disagree": 0}, "on_each_pair's_order": {"agree": 0, "disagree": 0, "too_close_to_tell": 1}}, "HISS against HSE06": {"on_each_member's_sign": {"agree": 2, "disagree": 0}, "on_each_pair's_order": {"agree": 0, "disagree": 0, "too_close_to_tell": 1}, "mean_difference": 0.135, "mean_absolute_difference_as_percent_of_the_mean_size": 18.8, "mean_absolute_difference_in_changes_between_members_as_percent_of_their_mean_size": null}, "r²SCAN against HSE06": {"on_each_member's_sign": {"agree": 2, "disagree": 0}, "on_each_pair's_order": {"agree": 0, "disagree": 0, "too_close_to_tell": 1}, "mean_difference": -0.05, "mean_absolute_difference_as_percent_of_the_mean_size": 6.9, "mean_absolute_difference_in_changes_between_members_as_percent_of_their_mean_size": null}}}, {"quantity": "the top's height over the separated reactants, with the site neutral, any molecule in the gas and any carrier at the band edge of Si, in eV", "methods_and_checks": [{"for": ["no added charge"], "about": "Plane-wave PAW DFT, with waves that fade out about a cutoff of 510 eV and end at 561, the one k-point (¼, ¼, ¼) and 0.01 eV of Gaussian smearing. A learned potential proposed each route, and r²SCAN and HSE06 each relaxed its ends and its elastic band, unless a member's note says otherwise. The other hybrids are single points on HSE06's path, and the other functionals on r²SCAN's. Each member has its own lowest route, so the partner atoms can differ, as well as what the series changes. A route has a start and an end. Each is this route's own local minimum, with the reactants or the products side by side, and their lowest form can lie well under it. Against 10 measured activation energies of H₂'s reaction with dangling bonds and of the H's loss, with zero-point terms, HSE06 was 0.35 eV off on average (16% of their size). That missed our marks, but beat predicting no change between like cases. The others' mean misses were: HISS 0.36 eV (17%), r²SCAN 0.39 eV (18%). At the Si and Ge of a channel, its barriers counted from H₂ in the gas were on average 0.33 eV too low (21%), and its energies to free an H atom 0.48 eV too high (18%). Some of the measured barriers count from H₂ dissolved in the oxide, which could move that first error by 0.1 eV (6%) either way. Those are all in Si, SiGe, SiC or SiO₂, and no other material's, passivant's or step's energy was checked. On Al₂O₃ on Si(001): The disorder of so small a cell leaves a built-in field of about 0.7 V/nm in the film, in HSE06, which shifts its levels with depth."}, {"for": ["+1"], "about": "Plane-wave PAW DFT, with waves that fade out about a cutoff of 510 eV and end at 561, the one k-point (¼, ¼, ¼) and 0.01 eV of Gaussian smearing. A learned potential proposed each route, and r²SCAN and HSE06 each relaxed its ends and its elastic band, unless a member's note says otherwise. The other hybrids are single points on HSE06's path, and the other functionals on r²SCAN's. Each member has its own lowest route, so the partner atoms can differ, as well as what the series changes. A route has a start and an end. Each is this route's own local minimum, with the reactants or the products side by side, and their lowest form can lie well under it. Against 10 measured activation energies of H₂'s reaction with dangling bonds and of the H's loss, with zero-point terms, HSE06 was 0.35 eV off on average (16% of their size). That missed our marks, but beat predicting no change between like cases. The others' mean misses were: HISS 0.36 eV (17%), r²SCAN 0.39 eV (18%). At the Si and Ge of a channel, its barriers counted from H₂ in the gas were on average 0.33 eV too low (21%), and its energies to free an H atom 0.48 eV too high (18%). Some of the measured barriers count from H₂ dissolved in the oxide, which could move that first error by 0.1 eV (6%) either way. Those are all in Si, SiGe, SiC or SiO₂, and no other material's, passivant's or step's energy was checked. For Al₂O₃ on Si(001), the HSE06 barrier for holes from Si into amorphous Al₂O₃, as a mean over its interfaces, is 0.44 eV (14%) under the median of 4 laboratories' measurements, which span 0.8 eV. For Al₂O₃ on Si(001), the HSE06 barrier for electrons from the valence edge of Si into amorphous Al₂O₃, as a mean over its interfaces, is 0.74 eV (22%) under the median of 2 laboratories' measurements. On Al₂O₃ on Si(001): The disorder of so small a cell leaves a built-in field of about 0.7 V/nm in the film, in HSE06, which shifts its levels with depth."}], "members": [{"member": "no added charge", "note": "It breaks Si7–Si15 and Si8–H256. It forms Si7–H256 and Si15–H256.", "HSE06": 2.44, "HISS": 2.7, "r²SCAN": 2.33, "RPBE": 2.21}, {"member": "+1", "note": "It breaks Si7–Si15 and Si8–H256. It forms Si7–H256 and Si15–H256.", "HSE06": 2.29, "HISS": 2.29, "r²SCAN": 2.41}], "agreement": {"margin": 0.05, "all methods": {"on_each_member's_sign": {"agree": 2, "disagree": 0}, "on_each_pair's_order": {"agree": 0, "disagree": 1}}, "HISS against HSE06": {"on_each_member's_sign": {"agree": 2, "disagree": 0}, "on_each_pair's_order": {"agree": 1, "disagree": 0}, "mean_difference": 0.13, "mean_absolute_difference_as_percent_of_the_mean_size": 5.5, "mean_absolute_difference_in_changes_between_members_as_percent_of_their_mean_size": 173.3}, "r²SCAN against HSE06": {"on_each_member's_sign": {"agree": 2, "disagree": 0}, "on_each_pair's_order": {"agree": 0, "disagree": 1}, "mean_difference": 0.005, "mean_absolute_difference_as_percent_of_the_mean_size": 4.9, "mean_absolute_difference_in_changes_between_members_as_percent_of_their_mean_size": 153.3}}}]}